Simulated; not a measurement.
{"formula": "Pt6InGe", "space_group": "P4/mmm", "property": "optical response and colour of a metal", "method": {"name": "r²SCAN", "program": "dft", "known_error": "In our tests on 21 metals, its reflectance near 633 nm missed the measured one by 4 percentage points in the median, but by 19 to 28 in copper, TiN and AuAl₂, and in an earlier test by 38 in VN."}, "notes": ["The spectrum is that of independent particles, without local fields or spin–orbit coupling. The free electrons' damping isn't calculated, but taken as 0.1 eV. The transitions between bands are smeared by 0.1 eV, and their lifetimes, which would smooth peaks and dips, are left out.", "A reflectance is a flat surface's at normal incidence, and the colour is that of its mirror reflection in daylight. They and ε are means over polarisations. The film is free-standing and has that mean ε, and the sunlight is AM1.5G. The sphere is far smaller than the wavelength, and a value for a range is a mean over photon energy.", "The lowest plasmon is taken as the first energy at which ε₁ rises through zero with an ε₂ under 2, or under 5 if that zero is sharp. The strongest peak of energy loss can lie far higher. Over 8 eV ε₁ often grazes zero, so the plasmon can be many eV wide, and another zero could have counted. Its energy hasn't been tested against measurement."], "structure": {"cell": {"a": 3.974, "c": 7.937}, "sites": [["Pt", "1a", 0, 0, 0], ["Pt", "1b", 0, 0, 0.5], ["Pt", "4i", 0, 0.5, 0.2579], ["In", "1c", 0.5, 0.5, 0], ["Ge", "1d", 0.5, 0.5, 0.5]], "relaxed_in": "r²SCAN", "starting_structure": "a calculated one from the Alexandria database"}, "values": {"unscreened_plasma_energy_of_free_electrons_eV": 2.98, "polarisation_of_plasmon_and_onset": "none, as they are those of the mean ε", "lowest_plasmon_eV": 20.48, "interband_onset_eV": null, "reflectance_percent": {"450 nm": 62, "550 nm": 62, "633 nm": 60, "650 nm": 61}, "permittivity_at_633_nm": {"ε1": 8.9, "ε2": 38}, "interband_ε2": {"0.5 eV": 10, "0.75 eV": 19, "1 eV": 27, "1.25 eV": 31, "1.5 eV": 38, "2 eV": 37, "3 eV": 20, "5 eV": 7.9}, "colour_CIELAB": {"L*": 83, "a*": -2, "b*": -1, "C*": 3}, "sunlight_absorbed_by_an_opaque_piece_percent": 40, "daylight_through_a_10_nm_film_percent": 10, "width_of_hyperbolic_range_eV": 0.0, "absorption_of_a_small_sphere_in_water_um2_per_um3": {"400 to 700 nm": 8.9, "700 to 1350 nm": 2.2}, "mean_interband_ε2_from_800_to_2500_nm": 26}, "ground_state": {"method": "r²SCAN", "program": "dft", "energy_above_hull_meV_per_atom": 48, "magnetic_order": "none"}, "notes_on_the_results": {"notes": ["The free electrons' plasma energy is 2.98 eV (3.0 across c and 2.9 along c). The mean ε₁ first rises through zero at 0.46 eV, but with an ε₂ of 20 that is too damped to count as a plasmon. The lowest zero that is sharp, or has little loss, is the plasmon at 20.48 eV.", "Up to 8 eV, the mean ε₂ of the transitions between bands has local peaks of 46 at 1.7 eV and 7.9 at 6.6 eV. It is already over 1 at 0.3 eV, the lowest energy that is looked at, so no onset is given. A clear window, in which it stays under 1 just above the plasmon, is looked for only where the plasmon lies under 5 eV.", "At 633 nm, depending on the polarisation, it reflects 62% across c and 58% along c, a contrast of 3 points by the unrounded values.", "The absorption of a small sphere of it in water has no strong, clear peak between 0.5 and 5 eV, but rises to 63 μm² per μm³ by 5 eV. The sphere's plasmon needs ε₁ near −3.5 and a small ε₂.", "From 5.50 eV to 5.70 eV, ε₁ is negative for one polarisation and positive for another, and that is the widest of several such stretches. But to count as hyperbolic it has to be larger in size than ε₂ in both, and no such range is 0.05 eV wide. Within that stretch it comes nearest at 5.64 eV, where ε is −0.14 + 6.7i across c and 0.76 + 6.2i along c.", "The remaining notes are on the crystal's structure and ground state.", "Another structure of this formula, one built by analogy with a form of Pt₆GaGe, in space group I-42m, lies 7 meV per atom below the crystal."]}, "run_times": {"this_property": ["r²SCAN single point with independent-particle optics (8 atoms, 486 k-points, 138 bands, k·p interpolation between the k-points): 97 s on 4 vCPUs (AMD EPYC)."]}}